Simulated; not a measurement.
{"formula": "YMgZn3", "space_group": "Cmcm", "property": "electric field gradients and quadrupole couplings", "method": {"name": "r²SCAN", "program": "dft", "known_error": "In our tests on 74 crystals, 83 quadrupole couplings of various elements lay typically 10% from the measured ones, and within 25% four times in five, though small ones can be far off."}, "notes": ["The gradients are for atoms at rest. Vzz is the tensor's principal value of largest size. A coupling is the size of eQVzz/h, for the isotope's tabulated quadrupole moment Q (Stone, IAEA, INDC(NDS)-0833, 2021). A site's number counts its element's sites in the structure's order."], "caution": "Some of these results are doubtful; see the notes after them.", "values": {"sites": {"Y": {"Vzz_1e21_V_per_m2": -3.68, "asymmetry": 0.43}, "Mg": {"Vzz_1e21_V_per_m2": -0.87, "asymmetry": 0.08, "isotope": "25Mg", "quadrupole_coupling_size_MHz": 4.21, "highest_NQR_line_MHz": 1.26}, "Zn1": {"Vzz_1e21_V_per_m2": 6.76, "asymmetry": 0.5, "Vzz_axis": "along a", "isotope": "67Zn", "quadrupole_coupling_size_MHz": 20.0, "highest_NQR_line_MHz": 5.73}, "Zn2": {"Vzz_1e21_V_per_m2": 6.99, "asymmetry": 0.16, "Vzz_axis": "along a", "isotope": "67Zn", "quadrupole_coupling_size_MHz": 20.6, "highest_NQR_line_MHz": 6.15}, "Zn3": {"Vzz_1e21_V_per_m2": 6.56, "asymmetry": 0.17, "Vzz_axis": "along a", "isotope": "67Zn", "quadrupole_coupling_size_MHz": 19.4, "highest_NQR_line_MHz": 5.78}}}, "structure": {"cell": {"a": 3.47, "b": 25.329, "c": 4.395}, "sites": [["Y", "4c", 0, 0.076, 0.25], ["Mg", "4c", 0, 0.7869, 0.25], ["Zn", "4c", 0, 0.3748, 0.25], ["Zn", "4c", 0, 0.4753, 0.25], ["Zn", "4c", 0, 0.6761, 0.25]], "relaxed_in": "r²SCAN", "starting_structure": "a calculated one from the Alexandria database"}, "ground_state": {"method": "r²SCAN", "program": "dft", "energy_above_hull_meV_per_atom": 44, "magnetic_order": "none"}, "notes_on_the_results": {"notes": ["At Y and Mg, a coarser mesh of k-points may change the gradient by up to a quarter, or by 0.04 × 10²¹ V/m² where it is small."]}, "run_times": {"this_property": ["r²SCAN single point with electric field gradients, 2 runs (10 atoms): 19 s (1,280 k-points) and 32 s (2,520 k-points) on 16 vCPUs (AMD EPYC)."]}}